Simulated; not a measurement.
{"formula": "Nb6FePt", "space_group": "Pm-3", "property": "magnetic ground state among collinear orders", "method": {"name": "r²SCAN", "program": "dft", "known_error": "On metals of V to Ni other than oxides and halides in our tests, it told rightly whether a magnet has a net moment or is an antiferromagnet in 82 of 96, made strong magnets' net moments 14% too large on average, and gave moments to 13 of 22 that have no magnetic order. Its competing phases and elements may have used any of our builds. Put on one zero, their energies agreed within 0.13 meV per atom in nine of ten, but about one magnetic run in fifty ended in another state."}, "notes": ["The moments are spins alone, and a site's is that within a sphere whose radius is about 0.4 of its atom's shortest bond.", "The values with spin–orbit coupling rest on a further run, with no atom moved and the spins started along c. All the others leave it out.", "r²SCAN puts the magnetic metals Cr, Fe and Co too low in energy beside many of their compounds, so one that has been made can seem unstable, most of all where that element is among its competing phases.", "Plain r²SCAN's moments in the antiferromagnetic metals that we tested were about right where the measured ones are large, but 1 to 2 μB too high where those are about 2 μB or less. Plain r²SCAN also gives moments, small or large, to many metals that have no magnetic order."], "caution": "Some of these results are doubtful; see the notes after them.", "structure": {"cell": {"a": 5.143}, "sites": [["Nb", "6f", 0.2471, 0, 0.5], ["Fe", "1a", 0, 0, 0], ["Pt", "1b", 0.5, 0.5, 0.5]], "relaxed_in": "r²SCAN", "starting_structure": "a calculated one, made by putting other elements into a structure from the Materials Project or the Crystallography Open Database and relaxing it with the learned potential PET-OMat"}, "values": {"magnetic_order": "antiferromagnetic", "kind_of_order_is_decided_in_this_method": true, "net_moment_μB_per_formula_unit": 0.0, "site_moments_μB": {"Fe": [2.64, -2.64]}, "with_spin_orbit": {"sizes_of_spin_moments_μB": {"Fe": 2.66}}, "without_it_on_the_same_k_points": {"sizes_of_spin_moments_μB": {"Fe": 2.67}}, "list_of_orders": [{"order": "the ground state's order (spins opposed in all of the Fe–Fe pairs at 5.14 Å)", "energy_meV_per_magnetic_atom": -109}, {"order": "spins opposed in 2/3 of the Fe–Fe pairs at 5.14 Å", "energy_meV_per_magnetic_atom": -67}, {"order": "spins opposed in 1/3 of the Fe–Fe pairs at 5.14 Å", "energy_meV_per_magnetic_atom": -15.3}, {"order": "parallel spins", "energy_meV_per_magnetic_atom": 0}]}, "ground_state": {"method": "r²SCAN", "program": "dft", "energy_above_hull_meV_per_atom": 21}, "notes_on_the_results": {"notes": ["By their coarse meshes of k-points, the list's energies can be several meV off.", "Spins are opposed in all of the Fe–Fe pairs at 5.14 Å and in none at 7.27 Å. The spins form alternating (111) layers, 3.0 Å apart.", "This is the lowest state found from five collinear starts. The list's distances and energies, per Fe, are from rougher runs with fewer k-points, on the structure relaxed from parallel spins. With the full k-points, and relaxed only where that promised a gain, this state lies 111 meV per Fe below parallel spins. Relaxing this order promised next to no gain, so its structure is the one to which the parallel start relaxed. The list leaves out the state without moments, which lies at +306."]}}